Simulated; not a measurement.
{"formula": "Pt5Cu2", "space_group": "C2/c", "property": "electric field gradients and quadrupole couplings", "method": {"name": "r²SCAN", "program": "dft", "known_error": "These runs use's own PAW data, which differ from the ground state's."}, "notes": ["The gradients are for atoms at rest. Vzz is the tensor's principal value of largest size. A coupling is the size of eQVzz/h, for the isotope's tabulated quadrupole moment Q (Stone, IAEA, INDC(NDS)-0833, 2021). A site's number counts its element's sites in the structure's order.", "Spin–orbit coupling is left out, which can move the gradients at and beside Pt. In our tests it moved some heavy elements' by next to nothing, and Bi's in Bi₂Se₃ by over half."], "caution": "Some of these results are doubtful; see the notes after them.", "structure": {"cell": {"a": 12.272, "b": 4.669, "c": 7.033, "beta": 91.99}, "sites": [["Pt", "4e", 0, 0.1654, 0.25], ["Pt", "8f", 0.1372, 0.1694, 0.9645], ["Pt", "8f", 0.2131, 0.3344, 0.3194], ["Cu", "8f", 0.0688, 0.3358, 0.6073]], "relaxed_in": "r²SCAN", "starting_structure": "a calculated one from the Alexandria database"}, "values": {"sites": {"Pt1": {"Vzz_1e21_V_per_m2": 1.72, "asymmetry": 0.83, "Vzz_axis": "at 53° to its shortest bond (to Pt)"}, "Pt2": {"Vzz_1e21_V_per_m2": -3.78, "asymmetry": 0.74, "Vzz_axis": "at 68° to its shortest bond (to Cu)"}, "Pt3": {"Vzz_1e21_V_per_m2": -3.21, "asymmetry": 0.64, "Vzz_axis": "at 81° to its shortest bond (to Pt)"}, "Cu": {"Vzz_1e21_V_per_m2": -1.0, "asymmetry": 0.35, "isotope": "63Cu", "quadrupole_coupling_size_MHz": 5.31, "highest_NQR_line_MHz": 2.71}}}, "ground_state": {"method": "r²SCAN", "program": "dft", "energy_above_hull_meV_per_atom": 78, "magnetic_order": "none"}, "notes_on_the_results": {"notes": ["At Pt1, a coarser mesh of k-points changes the gradient by 5%.", "By Löwdin's projections in the DFT code, Pt1's d orbitals hold 9.04 electrons, and dxy + dx²−y² − (dxz + dyz)/2 − dz² is +0.02, with z along the axis of Vzz; Pt2's d orbitals hold 9.02 electrons, and dxy + dx²−y² − (dxz + dyz)/2 − dz² is −0.11, with z along the axis of Vzz; Pt3's d orbitals hold 8.99 electrons, and dxy + dx²−y² − (dxz + dyz)/2 − dz² is −0.10, with z along the axis of Vzz. These counts move charge from anions to cations, so they compare only between sites with like neighbours, and to about 0.03 electron. A positive imbalance makes Vzz more positive, but uneven p orbitals, which aren't counted, often outweigh it.", "The gradient at Pt1, Pt2 and Pt3 is what is left of large parts that cancel.", "At Cu, a coarser mesh of k-points may change the gradient by up to a quarter, or by 0.04 × 10²¹ V/m² where it is small.", "We haven't compared a gradient at Pt1, Pt2 and Pt3 with measurement, so the known error doesn't cover it.", "Where the asymmetry is near 1, Vzz's sign and axis say little."]}, "run_times": {"this_property": ["r²SCAN single point with electric field gradients (14 atoms, 960 k-points): 77 s on 16 vCPUs (Intel Xeon).", "r²SCAN single point with electric field gradients on a coarser k-mesh as a check (14 atoms, 480 k-points): 2.5 min on 4 vCPUs (Intel Xeon).", "r²SCAN single point (14 atoms, 480 k-points): 51 s on 16 vCPUs (Intel Xeon).", "Together these used 44 vCPU-minutes."]}}